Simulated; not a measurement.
{"formula": "Au4InAl", "space_group": "C2/m", "property": "Bader charges", "method": {"name": "r²SCAN, with Bader's analysis of the density", "program": "our DFT code", "known_error": "In our tests on over 100 crystals, our DFT code's and VASP's mean charges of an element differed by 0.01 e in the median, and by about 0.3 e at most, in perchlorates, where our DFT code's match a calculation with all the electrons."}, "notes": ["Sites are numbered by element in the order of the structure's list, and are given only where an element's atoms differ by 0.05 e or more.", "A Bader charge is not an oxidation state: in a salt it's usually smaller, and in an alloy it also counts how the atoms share the space.", "Our own script averages the atoms' charges, and gives any maximum of the density on a bond between two like atoms of a non-metal or metalloid to those atoms.", "Electrons between the atoms, as in an electride, count as an atom's unless the density has a maximum there.", "The values leave out spin–orbit coupling."], "structure": {"cell": {"a": 5.063, "b": 5.014, "c": 8.474, "beta": 91.65}, "sites": [["Au", "4i", 0.0264, 0, 0.3427], ["Au", "4i", 0.4862, 0, 0.8248], ["In", "2a", 0, 0, 0], ["Al", "2d", 0, 0.5, 0.5]], "relaxed_in": "r²SCAN", "starting_structure": "a calculated one from the Alexandria database"}, "values": {"mean_charges_e": {"Au": -0.68, "In": 0.89, "Al": 1.82}, "charges_of_unlike_sites_e": {"Au1": -0.76, "Au2": -0.6}, "mean_basin_volumes_Å3": {"Au": 21.1, "In": 15.6, "Al": 7.7}}, "ground_state": {"method": "r²SCAN", "program": "our DFT code", "energy_above_hull_meV_per_atom": 48, "magnetic_order": "none"}, "run_times": {"this_property": ["Our DFT code, r²SCAN single point with Bader charges (6 atoms, 784 k-points): 30 s on 4 vCPUs (AMD EPYC)."]}}